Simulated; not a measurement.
{"formula": "NiRhPdSn", "space_group": "I-4m2", "property": "orbital make-up of the electronic states", "method": {"name": "r²SCAN, with Löwdin's projections of the states", "program": "our DFT code", "known_error": "In our tests on 61 crystals, our DFT code and VASP agreed within 0.05 eV on a centre and 1 point on a share nine times in ten, but another choice of orbitals often changes a share by 10 to 60% of itself, and typically moves a centre by 0.1 eV, or by 0.3 for an early metal's d and 0.7 for a metal's p."}, "notes": ["Our DFT code projects the states on free atoms' orbitals, made orthogonal by Löwdin's method, and our own script averages over energy, so counts and shares are approximate.", "A shell's centre is the mean energy of the middle 80% of its filled states, over all its element's atoms, and its marks are the means around their 10% and 90% points. Its count includes its share of the bonds, so a formally empty shell has one too.", "Energies are from the Fermi level, and states are counted down to −12 eV, or −17 for Sn 5s and Sn 5p. A shell may have gaps between its marks, so its centre is a mean and needn't be a level. Weight in a distant band can pull a mark far out, and the centre too.", "Densities of states are of both spins, and are converged to about 5%, except beside narrow peaks and in dips. Those at the Fermi level are averaged over about 0.1 eV, so beside a steep edge they take in its tail.", "The rest of the states lies in shells that aren't named, such as most elements' outer s, or in no orbital, as between the atoms. Most metals' empty p shells aren't projected on, so their neighbours' counts and shares take in part of that weight.", "These states are calculated without spin–orbit coupling, which would split Sn 5p.", "The remaining notes are on the crystal's structure and ground state.", "r²SCAN can give a metal moments that are too large, or that the real one lacks, and can choose the wrong order."], "caution": "The crystal's structure or ground state is in some doubt; see the notes after the results.", "structure": {"cell": {"a": 4.076, "c": 7.103}, "sites": [["Ni", "2a", 0, 0, 0], ["Rh", "2c", 0, 0.5, 0.25], ["Pd", "2d", 0, 0.5, 0.75], ["Sn", "2b", 0, 0, 0.5]], "relaxed_in": "r²SCAN", "starting_structure": "a calculated one from the Alexandria database"}, "values": {"filled_shells": {"Ni 3d": {"electrons_per_atom": 8.8, "centre_eV": -1.77, "lower_mark_eV": -3.7, "upper_mark_eV": -0.6}, "Rh 4d": {"electrons_per_atom": 8.5, "centre_eV": -2.49, "lower_mark_eV": -4.8, "upper_mark_eV": -0.8}, "Pd 4d": {"electrons_per_atom": 9.3, "centre_eV": -3.58, "lower_mark_eV": -5.3, "upper_mark_eV": -1.5}, "Sn 5s": {"electrons_per_atom": 1.3, "centre_eV": -8.55, "lower_mark_eV": -9.9, "upper_mark_eV": -3.0}, "Sn 5p": {"electrons_per_atom": 2.7, "centre_eV": -4.31, "lower_mark_eV": -6.2, "upper_mark_eV": -1.3}}, "states_at_the_fermi_level_per_eV_per_atom": 0.65, "mean_states_per_eV_per_atom_in_ranges_from_the_fermi_level": {"−1.5 to 0 eV": 1.25, "−0.3 to 0 eV": 0.62, "0 to 0.3 eV": 0.69, "0 to 1.5 eV": 0.47}, "shares_at_the_fermi_level_percent": {"Ni 3d": 48, "Rh 4d": 27, "Pd 4d": 12, "Sn 5p": 7, "Sn 5s": 1, "the rest": 5}, "states_at_the_fermi_level_per_eV_per_atom_of_its_element": {"Ni 3d": 1.25, "Rh 4d": 0.71, "Pd 4d": 0.3, "Sn 5s": 0.019, "Sn 5p": 0.19}}, "ground_state": {"method": "r²SCAN", "program": "our DFT code", "energy_above_hull_meV_per_atom": 55, "magnetic_order": "antiferromagnetic", "kind_of_order_is_decided_in_this_method": false}, "notes_on_the_results": {"notes": ["Within 1.5 eV of the Fermi level the density of states, per eV and atom and averaged over about 0.1 eV, is highest (1.99) at the lower end of that range. Within 1.5 eV of the Fermi level it is lowest (0.35) at the upper end of that range.", "The remaining notes are on the crystal's structure and ground state.", "The magnetic order is undecided, since the lowest states are too close to rank with confidence.", "In its magnetic order, a distortion strains the crystal by up to 0.3% and shifts atoms by up to 0.02 Å, which is averaged out in the structure that is given."]}, "run_times": {"this_property": ["Our DFT code, r²SCAN single point with density of states (8 atoms, 10×10×10 k-mesh, 19×19×19 k-mesh for the density of states, spin-polarised): 3.6 min on 16 vCPUs (AMD EPYC)."]}}